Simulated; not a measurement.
{"formula": "Cs2PtF6", "space_group": "Fm-3m", "property": "effective masses", "method": {"name": "r²SCAN without spin–orbit coupling or phonons, as the bare bands' conductivity masses, averaged over each edge's carriers at 300 K", "program": "The DFT code and BoltzTraP2 26.3.1"}, "notes": ["The distance to the next band is the least at one k-point, among the states within 0.1 eV of the edge.", "Spin–orbit coupling on its heavy atoms can change the masses markedly.", "Spin–orbit coupling splits a degenerate valence top, and in our tests on nine cubic crystals made the holes' density-of-states mass 1.8 times lighter.", "Values are capped at 50 mₑ. A heavier mass is only rough, and the interpolation's noise can make it far too light.", "The remaining notes are on the crystal's structure and ground state.", "In our tests on compounds of Rh, Ir, Pd, Pt or Au with oxygen or a halogen, the gap in r²SCAN was typically 30 to 50% narrower than HSE06's, which may itself be too wide.", "With spin–orbit coupling a gap in r²SCAN is usually too narrow, so it needn't be nearer the real one than the gap without."], "caution": "Some of these results are doubtful; see the notes after them.", "structure": {"cell": {"a": 9.033}, "sites": [["Cs", "8c", 0.25, 0.25, 0.25], ["Pt", "4a", 0, 0, 0], ["F", "24e", 0.2157, 0, 0]], "relaxed_in": "r²SCAN", "starting_structure": "a calculated one from the Materials Project"}, "values": {"electron_mass_mₑ": 3.8, "electron_density_of_states_mass_mₑ": 6.6, "effective_density_of_conduction_states_at_300_K_per_cm3": 4.2e+20, "conduction_bottom_at": "X", "distance_to_the_next_conduction_band_eV": 0.14, "hole_mass_mₑ": 48, "hole_density_of_states_mass_mₑ": "over 50", "valence_top_at": "Γ", "distance_to_the_next_valence_band_eV": 0.0}, "ground_state": {"method": "r²SCAN", "program": "dft", "energy_above_hull_meV_per_atom": 0, "magnetic_order": "none"}, "notes_on_the_results": {"notes": ["Holes, whose edge lies at Γ: 48.5 mₑ in all directions. Their density-of-states mass, with all bands and valleys, is 54 mₑ. Three bands meet at the edge."], "on_the_method": {"known_error": "We have no test on bands as narrow as its electrons' and holes', whose masses depend strongly on the functional, and whose real carriers often hop as small polarons."}}, "run_times": {"this_property": ["r²SCAN single point with band energies, 2 runs (9 atoms, 4×4×4 k-mesh): 8 s (bands at 20 k-points) and 17 s (bands at 106 k-points) on 4 vCPUs (AMD EPYC).", "r²SCAN single point with band energies, 2 runs (9 atoms, 4×4×4 k-mesh, bands at 320 k-points): 14 s each on 16 vCPUs (AMD EPYC).", "BoltzTraP2, band interpolation and Boltzmann transport (9 atoms, 5 bands, 86 irreducible k-points): 5 s on 4 vCPUs (AMD EPYC).", "Together these used 9.5 vCPU-minutes."]}}